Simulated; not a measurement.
{"formula": "Ba4IrAg2", "space_group": "C2/m", "property": "optical response and colour of a metal", "method": {"name": "r²SCAN", "program": "dft", "known_error": "In our tests on 21 metals, its reflectance near 633 nm missed the measured one by 4 percentage points in the median, but by 19 to 28 in copper, TiN and AuAl₂, and in an earlier test by 38 in VN."}, "notes": ["The spectrum is that of independent particles, without local fields or spin–orbit coupling. The free electrons' damping isn't calculated, but taken as 0.1 eV. The transitions between bands are smeared by 0.1 eV, and their lifetimes, which would smooth peaks and dips, are left out.", "A reflectance is a flat surface's at normal incidence, and the colour is that of its mirror reflection in daylight. They and ε are means over polarisations. The film is free-standing and has that mean ε, and the sunlight is AM1.5G. The sphere is far smaller than the wavelength, and a value for a range is a mean over photon energy.", "r²SCAN puts the filled d bands of Ag too high, so any transitions from them begin too low, in a true metal by some tenths of an eV.", "The lowest plasmon is taken as the first energy at which ε₁ rises through zero with an ε₂ under 2, or under 5 if that zero is sharp. The strongest peak of energy loss can lie far higher."], "values": {"unscreened_plasma_energy_of_free_electrons_eV": 2.3, "least_unscreened_plasma_energy_over_polarisations_eV": 1.81, "polarisation_of_plasmon_and_onset": "in the direction in which the crystal conducts best", "lowest_plasmon_eV": 7.84, "interband_onset_eV": null, "reflectance_percent": {"450 nm": 45, "550 nm": 43, "633 nm": 46, "650 nm": 46}, "permittivity_at_633_nm": {"ε1": 0.14, "ε2": 13}, "interband_ε2": {"0.5 eV": 36, "0.75 eV": 25, "1 eV": 19, "1.25 eV": 16, "1.5 eV": 15, "2 eV": 12, "3 eV": 8.4, "5 eV": 2.4}, "colour_CIELAB": {"L*": 73, "a*": 2, "b*": 0, "C*": 2}, "sunlight_absorbed_by_an_opaque_piece_percent": 52, "daylight_through_a_10_nm_film_percent": 37, "width_of_hyperbolic_range_eV": 0.0, "absorption_of_a_small_sphere_in_water_um2_per_um3": {"400 to 700 nm": 24, "700 to 1350 nm": 8.3}, "mean_interband_ε2_from_800_to_2500_nm": 21}, "structure": {"cell": {"a": 16.833, "b": 4.708, "c": 7.007, "beta": 101.44}, "sites": [["Ba", "4i", 0.1466, 0, 0.8165], ["Ba", "4i", 0.4202, 0, 0.7436], ["Ir", "2a", 0, 0, 0], ["Ag", "4i", 0.2402, 0, 0.3803]], "relaxed_in": "r²SCAN", "starting_structure": "a calculated one from the Alexandria database"}, "ground_state": {"method": "r²SCAN", "program": "dft", "energy_above_hull_meV_per_atom": 43, "magnetic_order": "none"}, "notes_on_the_results": {"notes": ["The free electrons' plasma energy is 2.30 eV (2.6 along b, 2.4 at 12° from c and 1.8 at 23° from a). The plasmon is given for light polarised in the direction in which the crystal conducts best. That polarisation's ε₁ first rises through zero at 0.88 eV, but with an ε₂ of 18 that is too damped to count as a plasmon. The lowest zero that is sharp, or has little loss, is the plasmon at 7.84 eV.", "Up to 8 eV, the mean ε₂ of the transitions between bands has a local peak of 3.4 at 6.1 eV. For light polarised in the direction in which the crystal conducts best, the ε₂ of the transitions between bands is already over 1 at 0.3 eV, the lowest energy that is looked at, so no onset is given. A clear window, in which it stays under 1 just above the plasmon, is looked for only where the plasmon lies under 5 eV.", "At 633 nm, by axis, ε is −2.9 + 12i along b, 1.1 + 12i at 37° from c and 2.3 + 14i at 26° from a. Depending on the polarisation, the reflectance runs from 43 to 51%, a contrast of 8 points.", "Between 0.5 and 5 eV, a small sphere of it in water absorbs with its most prominent peak at 4.32 eV, where its cross-section for each volume is 100 μm² per μm³ and ε is −1.9 + 3.2i for the polarisation that absorbs most. The sphere's plasmon needs ε₁ near −3.5 and a small ε₂.", "From 0.3 eV, the lowest energy that is looked at, to 2.51 eV, ε₁ is negative for one polarisation and positive for another, and that is the widest of several such stretches. But to count as hyperbolic it has to be larger in size than ε₂ in both, and no such range is 0.05 eV wide. Within that stretch it comes nearest at 0.37 eV, where ε is −22 + 56i along b and 16 + 45i at 41° from a."]}, "run_times": {"this_property": ["r²SCAN single point with independent-particle optics (7 atoms, 240 k-points, 120-point k-mesh for the optics, 145 bands, k·p interpolation between the k-points): 1.8 min on 4 vCPUs (AMD EPYC)."]}}